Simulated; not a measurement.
{"formula": "Ag3Ni3PtO8", "space_group": "C2/m", "property": "magnetic ground state among collinear orders", "method": {"name": "r²SCAN+U (U = 2.4 eV on Ni)", "program": "dft", "known_error": "On oxides and halides with a U in our tests, it told rightly whether a magnet has a net moment or is an antiferromagnet in 158 of 184, missed measured ordered moments by 0.3 μB on average, and gave an order to 10 of 11 that really have none. Its competing phases and elements may have used any of our builds. Put on one zero, their energies agreed within 0.13 meV per atom in nine of ten, but about one magnetic run in fifty ended in another state."}, "notes": ["The moments are spins alone, and a site's is that within a sphere whose radius is about 0.4 of its atom's shortest bond.", "A label such as Ag1 counts that element's sites, in the structure's order.", "The values with spin–orbit coupling rest on a further run, with no atom moved and the spins started along c. All the others leave it out.", "The polarisation is averaged over about 0.1 eV.", "Moments that are too large can reverse the polarisation's sign, as they do in iron."], "caution": "Some of these results are doubtful; see the notes after them.", "structure": {"cell": {"a": 10.403, "b": 5.886, "c": 7.26, "beta": 122.01}, "sites": [["Ag", "2a", 0, 0, 0], ["Ag", "4e", 0.25, 0.25, 0], ["Ni", "2c", 0, 0, 0.5], ["Ni", "4f", 0.25, 0.25, 0.5], ["Pt", "2d", 0, 0.5, 0.5], ["O", "4i", 0.1113, 0, 0.3429], ["O", "4i", 0.3882, 0, 0.6524], ["O", "8j", 0.1429, 0.2487, 0.67]], "relaxed_in": "r²SCAN+U (U = 2.4 eV on Ni)", "starting_structure": "a calculated one from the Alexandria database"}, "values": {"magnetic_order": "ferromagnetic", "kind_of_order_is_decided_in_this_method": true, "net_moment_μB_per_formula_unit": 3.0, "magnetisation_T": 0.19, "site_moments_μB": {"Ag1": -0.08, "Ag2": -0.07, "Ni1": 1.41, "Ni2": 1.2, "Pt": -0.12, "O1": -0.15, "O2": -0.16}, "spin_polarisation_at_fermi_level_percent": 97, "with_spin_orbit": {"sizes_of_spin_moments_μB": {"Ni": {"from": 1.2, "to": 1.41}, "O": {"from": 0.01, "to": 0.16}}, "net_spin_moment_μB_per_formula_unit": 3.03}, "without_it_on_the_same_k_points": {"sizes_of_spin_moments_μB": {"Ni": {"from": 1.2, "to": 1.41}, "O": {"from": 0.01, "to": 0.16}}, "net_spin_moment_μB_per_formula_unit": 3.0}, "list_of_orders": [{"order": "parallel spins", "energy_meV_per_magnetic_atom": 0}, {"order": "spins opposed in none of the Ni2–Ni2 pairs at 2.94 Å, all of the Ni1–Ni2 pairs at 2.99 Å, none of the Ni2–Ni2 pairs at 5.20 Å and none at 6.30 Å", "energy_meV_per_magnetic_atom": 6.7}, {"order": "spins opposed in none of the Ni2–Ni2 pairs at 2.94 Å, none of the Ni1–Ni2 pairs at 2.99 Å, none of the Ni2–Ni2 pairs at 5.20 Å and all at 6.30 Å", "energy_meV_per_magnetic_atom": 8.9}, {"order": "spins opposed in all of the Ni2–Ni2 pairs at 2.94 Å, half of the Ni1–Ni2 pairs at 2.99 Å, all of the Ni2–Ni2 pairs at 5.20 Å and all at 6.30 Å", "energy_meV_per_magnetic_atom": 16.5}]}, "ground_state": {"method": "r²SCAN+U", "program": "dft", "energy_above_hull_meV_per_atom": 44}, "notes_on_the_results": {"notes": ["By their coarse meshes of k-points, the list's energies can be several meV off.", "This is the lowest state found from 14 collinear starts. The list's distances and energies, per Ni, are from rougher runs with fewer k-points, on the structure relaxed from parallel spins. With the two compared states relaxed and with the full k-points, the best other state lies 6.0 meV per Ni higher. The list leaves out further states, from +42 up.", "The electrons with a U may settle in several states, and this is the lowest that a search found in this cell.", "The minority spin has a gap of 1.95 eV, with the Fermi level within 0.05 eV of its lower edge.", "The crystal comes out as a metal with its U, which suits insulators: a U favours moments, and an order of charges or orbitals that would open a gap can be missed."]}}